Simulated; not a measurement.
{"material": "amorphous SiO₂/largely crystalline HfO₂ with an oxide layer of 75% Lu and 25% Pm", "family": "dipole layers between amorphous silica and largely crystalline hafnia", "design": {"dopant": "Pm", "codopant": "Lu", "share": 75}, "added_cations_1e14_per_cm2": {"Lu": 5.44, "Pm": 1.81}, "method": "Learned potentials made this structure. NEP89 quenched the two films, and PET-MAD relaxed them, and then, with every mass set to 25 u, melted the middle of the stack at 5000 K, held it at 3200 K for 4.5 ps, cooled it to 1400 K in 9 ps and then to 100 K, and relaxed it. r²SCAN in our DFT code at 500 eV (PAW, Γ point, dipole correction) then relaxed it for up to 12 steps, towards 0.12 eV/Å. Atoms tagged 0 stayed where the potentials put them, and those tagged 2 moved as one body. The undoped stacks' and crystalline oxides' values were calculated beforehand in our DFT code, with the same PAW files. A threshold shift is the vacuum step of a blank, which is the same stack with a layer of HfO₂, less this stack's. The learned potential is poor for open 4f shells, so it melted La in place of Pm, and only the DFT relaxation tells the two apart. There Pm is trivalent, with its 4f electrons held in the core, so their levels are left out of the gap.", "check_against_measurements": "This method missed its check: for six elements, differences between mean shifts were 0.32 V off, where 0.25 was allowed and predicting no change gives 0.44. That supports a large change's direction, and not its size. The other quantities are unchecked. No measured shift was compared for Lu. No measured shift was compared for Pm.", "limits": "There is no silicon channel, gate metal or fixed charge, and the layer was put at the interface by hand. The potentials have no explicit long-range electrostatics. PET-MAD's energies favour large dipoles more than r²SCAN's do, so it probably exaggerates differences between layers. The slab's free faces can set its gap. The melt's height is fixed by an assumed volume for each oxide, which the added thickness mostly repeats.", "note": "This is one small glass. Its step scatters from glass to glass by 0.6 to 1.2 V, depending on the layer, so only the mean of many is a prediction. A state's shares are as our DFT code divides it among the atoms, and another division would give other shares.", "caution": "Some of these results are doubtful; see the notes after them.", "zero_of_the_shifts": "The blank only adds HfO₂ to HfO₂, which should shift nothing, yet its vacuum step lies 0.26 ± 0.05 V from that of the stack with no layer, for an unknown cause. So the zero of these shifts is unsure by about that much, and those from the blank were mostly more negative than the measured ones.", "threshold_shift_of_all_cells_V": {"mean": -0.288, "standard_error": 0.068, "cells": 128, "mean_from_the_stack_with_no_layer": -0.024}, "r2SCAN": {"vacuum_step_hafnia_less_silica_eV": -1.249, "slab_gap_eV": 4.162, "highest_filled_state_shares": {"O": 0.84, "Si": 0.0, "Hf": 0.01, "Pm": 0.01, "Lu": 0.13}, "lowest_empty_state_shares": {"O": 0.44, "Si": 0.01, "Hf": 0.52, "Pm": 0.01, "Lu": 0.03}, "threshold_shift_V": -0.373, "largest_force_left_eV_per_angstrom": 0.08, "dopants": {"Lu": {"effective_coordination_number": 5.08, "oxygen_bond_angstrom": 2.176, "share_of_its_oxygens_on_Si": 0.44, "share_of_its_oxygens_on_Hf": 0.52}, "Pm": {"effective_coordination_number": 4.89, "oxygen_bond_angstrom": 2.351, "share_of_its_oxygens_on_Si": 0.3, "share_of_its_oxygens_on_Hf": 0.6}}, "Si_O_Si_bridges": 41, "oxygens_on_one_Si": 14, "O_O_bonds": 0}, "structure_from_the_learned_potentials": {"cell_angstrom": [10.5, 10.5, 29.0], "elements": "O Si O Si O O O Si Si Si Si O O O O O O O Si O O O O O O O O Si Si O O O Si Si Si Si O O O O O Si O Si Si O O Si O O O Si Si Si O O Si O O O O O O O O O O Si Si O O Si O O O O Hf O Hf O Hf O O O O O O O Hf O O O O Hf O Hf Hf Hf Hf Hf O O O O O O O O Hf Hf O O O O O O O O Hf Hf O O Hf O Hf O O Hf O Hf O Hf O O Hf O Hf O Hf Hf O Hf O O Pm O O O O O Lu Lu Pm Lu O O O O O Lu O Lu Lu O", "tags": "11100011011101111000110011011101001011001111000111100000000100000100000112211211111112122112122122112222121111211122211212222222211211212212112211111111111111111111", "positions_angstrom": [[3.269, 4.722, 15.803], [3.577, 2.623, 12.213], [6.424, 2.272, 9.975], [8.991, 2.382, 6.34], [5.299, 9.043, 7.239], [9.316, 6.219, 5.254], [4.922, 10.49, 15.629], [9.294, 2.313, 11.461], [4.609, 7.704, 7.822], [3.048, 5.501, 11.249], [0.577, 2.467, 17.133], [1.687, 0.028, 10.329], [9.418, 9.768, 7.601], [2.95, 2.175, 13.618], [7.47, 5.746, 10.278], [3.801, 6.662, 12.046], [7.444, 5.646, 12.978], [3.86, 3.095, 8.127], [1.38, 1.75, 6.698], [6.755, 5.609, 5.246], [3.247, 4.252, 12.272], [4.663, 7.784, 9.396], [10.026, 8.776, 5.252], [5.055, 3.831, 5.987], [5.205, 2.547, 12.343], [8.828, 1.434, 10.104], [8.08, 2.36, 7.693], [7.828, 6.561, 11.685], [0.501, 4.698, 10.14], [1.441, 5.704, 11.055], [10.437, 7.407, 7.451], [9.976, 1.812, 12.839], [5.292, 5.45, 5.92], [2.692, 6.386, 6.271], [2.684, 0.996, 9.469], [8.342, 5.941, 8.879], [10.183, 3.58, 10.984], [9.874, 5.52, 9.344], [0.071, 2.704, 6.612], [8.96, 0.892, 5.635], [3.888, 5.22, 9.871], [2.132, 9.804, 11.717], [1.688, 3.985, 9.307], [10.25, 8.317, 11.422], [9.948, 10.167, 6.103], [8.339, 5.241, 7.439], [8.464, 3.611, 5.42], [7.545, 1.552, 9.014], [9.425, 6.942, 11.717], [1.326, 8.327, 11.858], [6.638, 0.332, 11.939], [4.161, 2.634, 6.605], [5.199, 0.071, 7.754], [8.218, 5.172, 5.82], [0.951, 0.298, 6.1], [2.693, 2.35, 5.933], [10.4, 7.28, 5.82], [2.547, 5.174, 7.364], [3.906, 0.121, 8.732], [10.286, 8.644, 9.849], [8.208, 7.57, 8.72], [5.4, 6.366, 7.287], [3.919, 6.022, 5.236], [6.625, 0.3, 8.461], [1.715, 1.569, 8.262], [3.188, 2.031, 10.709], [4.995, 1.237, 6.628], [9.597, 8.398, 8.451], [3.162, 4.442, 8.691], [3.12, 7.67, 7.165], [1.366, 6.71, 5.419], [6.455, 1.9, 11.569], [2.885, 9.843, 19.066], [1.785, 9.701, 23.759], [1.786, 6.203, 23.764], [8.412, 5.094, 15.636], [3.946, 4.452, 19.64], [1.783, 2.7, 23.76], [7.855, 9.723, 13.191], [0.968, 10.251, 15.731], [4.074, 0.957, 19.611], [0.17, 6.163, 20.124], [2.783, 6.072, 19.144], [0.369, 3.929, 17.886], [4.76, 7.797, 18.021], [4.19, 4.453, 21.75], [5.522, 6.675, 15.349], [9.44, 4.458, 21.749], [2.936, 7.952, 23.335], [8.321, 9.513, 19.553], [7.928, 4.136, 18.93], [9.443, 7.951, 21.75], [8.299, 6.871, 18.938], [2.932, 0.951, 23.332], [6.711, 0.954, 21.947], [9.74, 7.953, 19.598], [0.35, 9.701, 22.23], [5.601, 6.202, 22.234], [3.771, 7.807, 19.669], [1.383, 9.753, 17.636], [9.437, 0.957, 21.747], [1.465, 4.453, 21.945], [9.476, 9.705, 23.698], [9.474, 2.705, 23.7], [5.211, 6.319, 20.147], [9.478, 6.203, 23.706], [1.623, 10.37, 13.128], [3.837, 8.226, 14.278], [4.725, 8.54, 16.095], [9.694, 4.448, 19.573], [6.715, 4.454, 21.944], [5.549, 2.695, 20.128], [10.234, 2.638, 20.162], [4.882, 4.091, 17.932], [4.186, 0.952, 21.75], [7.037, 6.202, 23.763], [4.227, 9.704, 23.708], [1.637, 6.607, 14.765], [6.539, 2.93, 18.34], [8.182, 0.953, 23.332], [0.268, 9.817, 20.046], [4.227, 6.2, 23.703], [8.186, 7.952, 23.334], [1.47, 7.952, 21.944], [2.933, 4.45, 23.334], [7.034, 2.705, 23.761], [6.717, 7.951, 21.946], [5.597, 2.704, 22.234], [7.036, 9.701, 23.76], [6.645, 0.488, 16.447], [5.287, 9.593, 20.119], [5.598, 9.702, 22.235], [7.838, 1.308, 18.202], [0.375, 8.089, 17.904], [0.347, 2.703, 22.231], [2.69, 8.5, 16.625], [8.184, 4.453, 23.333], [1.461, 0.952, 21.943], [9.355, 0.772, 19.583], [0.349, 6.204, 22.234], [3.002, 2.672, 19.551], [7.41, 6.494, 14.808], [4.192, 7.958, 21.753], [4.224, 2.702, 23.702], [8.246, 3.08, 14.622], [8.138, 8.257, 14.479], [7.794, 2.736, 12.097], [10.173, 2.492, 15.771], [9.52, 9.516, 12.224], [7.736, 0.571, 14.718], [3.637, 6.058, 14.203], [4.075, 2.852, 16.275], [1.592, 5.976, 16.925], [4.971, 8.271, 11.3], [6.418, 2.643, 16.176], [6.697, 9.057, 16.941], [3.711, 9.765, 11.718], [2.078, 2.179, 16.57], [0.226, 1.1, 18.028], [1.814, 8.694, 14.526], [7.023, 7.989, 11.916], [1.08, 1.456, 14.355], [6.712, 8.241, 18.94], [5.079, 1.281, 17.92]]}, "structure_after_r2SCAN": {"cell_angstrom": [10.5, 10.5, 29.0], "elements": "O Si O Si O O O Si Si Si Si O O O O O O O Si O O O O O O O O Si Si O O O Si Si Si Si O O O O O Si O Si Si O O Si O O O Si Si Si O O Si O O O O O O O O O O Si Si O O Si O O O O Hf O Hf O Hf O O O O O O O Hf O O O O Hf O Hf Hf Hf Hf Hf O O O O O O O O Hf Hf O O O O O O O O Hf Hf O O Hf O Hf O O Hf O Hf O Hf O O Hf O Hf O Hf Hf O Hf O O Pm O O O O O Lu Lu Pm Lu O O O O O Lu O Lu Lu O", "tags": "11100011011101111000110011011101001011001111000111100000000100000100000112211211111112122112122122112222121111211122211212222222211211212212112211111111111111111111", "positions_angstrom": [[2.9, 4.555, 15.663], [3.554, 2.545, 12.213], [6.403, 2.296, 9.936], [8.991, 2.382, 6.34], [5.299, 9.043, 7.239], [9.316, 6.219, 5.254], [4.762, 10.343, 15.239], [9.249, 2.3, 11.4], [4.609, 7.704, 7.822], [3.035, 5.417, 11.209], [0.364, 2.314, 16.903], [1.677, -0.071, 10.24], [9.418, 9.768, 7.601], [2.973, 2.132, 13.664], [7.469, 5.707, 10.253], [3.809, 6.544, 12.005], [7.336, 5.656, 12.921], [3.86, 3.095, 8.127], [1.38, 1.75, 6.698], [6.755, 5.609, 5.246], [3.173, 4.16, 12.245], [4.645, 7.742, 9.394], [10.026, 8.776, 5.252], [5.055, 3.831, 5.987], [5.18, 2.49, 12.31], [8.799, 1.412, 10.065], [8.08, 2.36, 7.693], [7.827, 6.53, 11.654], [0.488, 4.677, 10.114], [1.435, 5.666, 11.036], [10.437, 7.407, 7.451], [9.908, 1.715, 12.732], [5.292, 5.45, 5.92], [2.692, 6.386, 6.271], [2.666, 0.951, 9.454], [8.342, 5.941, 8.879], [10.151, 3.56, 10.939], [9.884, 5.523, 9.318], [0.071, 2.704, 6.612], [8.96, 0.892, 5.635], [3.926, 5.161, 9.869], [2.18, 9.724, 11.616], [1.689, 3.969, 9.295], [10.284, 8.22, 11.406], [9.948, 10.167, 6.103], [8.339, 5.241, 7.439], [8.464, 3.611, 5.42], [7.525, 1.555, 8.995], [9.442, 6.853, 11.692], [1.381, 8.236, 11.779], [6.68, 0.315, 11.847], [4.161, 2.634, 6.605], [5.199, 0.071, 7.754], [8.218, 5.172, 5.82], [0.951, 0.298, 6.1], [2.693, 2.35, 5.933], [10.4, 7.28, 5.82], [2.547, 5.174, 7.364], [3.906, 0.121, 8.732], [10.263, 8.633, 9.859], [8.208, 7.57, 8.72], [5.4, 6.366, 7.287], [3.919, 6.022, 5.236], [6.625, 0.3, 8.461], [1.715, 1.569, 8.262], [3.12, 1.961, 10.73], [4.995, 1.237, 6.628], [9.597, 8.398, 8.451], [3.162, 4.442, 8.691], [3.12, 7.67, 7.165], [1.366, 6.71, 5.419], [6.439, 1.876, 11.517], [2.559, 9.671, 18.77], [1.439, 9.494, 23.392], [1.44, 5.997, 23.397], [8.196, 4.944, 15.51], [3.635, 4.288, 19.259], [1.437, 2.494, 23.393], [7.874, 9.648, 13.096], [0.549, 10.094, 15.468], [3.771, 0.789, 19.244], [-0.155, 5.974, 19.766], [2.471, 5.902, 18.753], [0.179, 3.787, 17.626], [4.443, 7.639, 17.692], [3.844, 4.247, 21.383], [5.276, 6.573, 15.1], [9.094, 4.252, 21.382], [2.59, 7.745, 22.968], [7.993, 9.296, 19.217], [7.623, 3.938, 18.614], [9.097, 7.744, 21.383], [7.991, 6.649, 18.517], [2.586, 0.745, 22.965], [6.365, 0.747, 21.58], [9.405, 7.742, 19.217], [0.004, 9.495, 21.863], [5.255, 5.996, 21.867], [3.421, 7.661, 19.304], [1.023, 9.576, 17.367], [9.09, 0.751, 21.38], [1.119, 4.247, 21.578], [9.13, 9.499, 23.331], [9.128, 2.499, 23.333], [4.889, 6.137, 19.786], [9.132, 5.996, 23.339], [1.687, 10.339, 12.997], [3.51, 8.089, 14.05], [4.429, 8.449, 15.798], [9.38, 4.256, 19.243], [6.369, 4.248, 21.577], [5.234, 2.477, 19.777], [9.902, 2.439, 19.814], [4.627, 3.929, 17.6], [3.84, 0.746, 21.383], [6.691, 5.996, 23.396], [3.881, 9.497, 23.341], [1.323, 6.455, 14.57], [6.233, 2.758, 18.008], [7.836, 0.747, 22.965], [-0.051, 9.604, 19.634], [3.881, 5.994, 23.336], [7.84, 7.746, 22.967], [1.124, 7.746, 21.577], [2.586, 4.244, 22.967], [6.688, 2.498, 23.394], [6.371, 7.745, 21.579], [5.251, 2.498, 21.867], [6.69, 9.495, 23.393], [6.43, 0.307, 16.175], [4.962, 9.397, 19.769], [5.252, 9.495, 21.868], [7.539, 1.12, 17.897], [0.08, 7.843, 17.545], [0.001, 2.497, 21.864], [2.398, 8.46, 16.355], [7.838, 4.247, 22.966], [1.115, 0.746, 21.576], [9.021, 0.577, 19.246], [0.003, 5.997, 21.867], [2.698, 2.498, 19.18], [7.224, 6.42, 14.782], [3.846, 7.752, 21.386], [3.878, 2.496, 23.335], [8.066, 2.942, 14.514], [8.007, 8.153, 14.363], [7.757, 2.751, 12.054], [9.985, 2.412, 15.536], [9.641, 9.38, 12.327], [7.678, 0.491, 14.586], [3.358, 5.91, 14.101], [3.811, 2.665, 15.88], [1.221, 5.784, 16.69], [4.971, 8.17, 11.319], [6.201, 2.491, 15.861], [6.426, 8.871, 16.66], [3.758, 9.737, 11.568], [1.852, 1.937, 16.346], [-0.069, 0.958, 17.749], [1.467, 8.539, 14.294], [7.086, 8.004, 11.775], [0.953, 1.335, 14.218], [6.375, 7.992, 18.649], [4.79, 1.096, 17.553]]}, "notes_on_the_results": {"known_limit": "Where our DFT code holds a lanthanide's 4f shell in the core, it uses pslibrary's PAW files with an added f projector. That projector was set by agreement with VASP, so a repeat in VASP isn't wholly independent. "}, "run_times": ["melt and quench of 2 cells with the learned potential PET-MAD, 64 runs (164 atoms): 2,552 to 5,030 s each on 4 vCPUs (AMD EPYC, Intel Xeon).", "r²SCAN relaxation in our DFT code, 128 runs (164 atoms): 147 to 1,136 s each on 16 vCPUs (AMD EPYC, Intel Xeon).", "HSE06 single point in our DFT code, 4 runs (164 atoms): 464 to 1,301 s each on 16 vCPUs (AMD EPYC, Intel Xeon)."]}